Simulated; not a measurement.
{"step": "TiBr4* + H* → TiBr3* + HBr*", "face": "C49-TiSi₂(021)", "about": "Part of a network of reactions for the thermal atomic layer deposition of TiSi2 on itself. The slab was cut from the crystal at rev-vdW-DF2's lattice (a = 3.537, b = 13.585, c = 3.572 Å), and is 8.6 Å thick, with its lowest 56% of atoms held and Si outermost. In rev-vdW-DF2 it had the lowest surface energy, by only 0.1%, of 34 endings of 9 low-index faces that aren't polar, each in its smallest cell, at chemical potentials midway between those of the film's equilibria with its two neighbouring solids. In rev-vdW-DF2's tests of this slab with Cl, CO and an adatom, a finer k-mesh than the energies' moved an energy of adsorption by up to 0.010 eV (0.7%), a wider cell (where the site was the same) by 0.01 eV (0.8%), and more held layers by 0.04 eV (3.3%), where the percentages are of those energies' mean size. By rev-vdW-DF2's static energies this ending would take up more Si even at the film's Si-poor limit, so a lone fragment here binds to a face that would probably be partly covered. The solid TiSi2 of a cycle's reactions is the usual form, against which this one's static energy is -0.015 eV an atom in rev-vdW-DF2. The film is taken to be this form of the crystal, though it may grow in another, or be amorphous.", "method": "Plane-wave PAW DFT in our DFT code. rev-vdW-DF2 made the structures and vibrations, from starts that learned potentials proposed, and r²SCAN+rVV10, optB88-vdW and RPBE are single points on those structures. optB88-vdW is close kin to rev-vdW-DF2, so their agreement shows little, and RPBE has no dispersion, so it binds large fragments too weakly. A star marks what is adsorbed. Each fragment is alone in its cell on a clean face, where a film that grows is crowded and rough. Energies are electronic, with no zero-point energy unless they say so. The slab is Ti30Si60, with its lowest 50 atoms held, in a cell of 1.36 nm² by 27.5 Å, with a dipole correction. Its k-mesh is 2×2 shifted for structures and 3×3 for energies, which are extrapolated from a Gaussian smearing of 0.2 eV. Each energy had a search for lower electronic states. rev-vdW-DF2's also tested for a magnet, and the other methods have spin only where it found one. Wavenumbers are with the slab held still, so by the reduced mass the stretch of a bond to one of its atoms is too low, by up to about half where that atom is much the lighter. Reactants and products are each at their lowest found, and apart, from runs that aren't among those timed here. For a metal complex that any cycle doses, a whole silane, H2, O2, O3 and N2O, that is only among the forms in which it lands from the gas. Atoms count as bonded within 1.22 times the sum of their covalent radii plus 0.1 Å, and hollows of different stacking aren't told apart.", "search": "The learned potential PET-MAD began 36 scans and 80 guesses with the bonds half made, and refined the lowest. Another learned potential climbed from 32 copies of the lowest tops. DFT tried 2 of the lowest paths, and a lower one may exist. Moves between sites and conformers are taken to be faster than the step. One calculator jumped between all these structures, which is the likely cause of any warning on its trajectory's energy.", "known_errors": ["Against 15 barriers of small molecules on Ru, Rh, Ir and NiAl, derived from measurements (three are those of functionals that match molecular beams, one of them RPBE), the mean absolute error was 0.41 eV (46% of the mean size) in rev-vdW-DF2, 0.50 (55%) in r²SCAN+rVV10, 0.35 (39%) in optB88-vdW and 0.16 (18%) in RPBE. On average rev-vdW-DF2 put the 7 from the gas 0.56 eV (77%) too low, the 5 splittings on the surface 0.29 eV (31%) too low and the 3 recombinations 0.28 eV (22%) too high. In rev-vdW-DF2, 29 differences between them of over 0.2 eV (0.87 on average) were 58% off, and 86% had the right sign. So rev-vdW-DF2 missed our pass mark (0.2 eV and 25%, with differences under 50% off and 85% right in sign). RPBE met it. Trends between faces are barely tested. No measured case had a halogen, a precursor or a large ligand, or was on Mo or a silicide.", "In all 26 whole reactions that were checked against tabulated enthalpies (of metal halides, carbonyls and RuO₄), all four methods put the way from the gaseous precursor to the film too far uphill, by a mean 1.6 to 1.9 eV a molecule (47% to 57% of the mean size). Their spread doesn't show this error, and how it's shared among the steps is unknown.", "A random 162 steps were searched again on PET-MAD alone, about three times as hard and from another seed. In rev-vdW-DF2 its top was over 0.1 eV lower (about 14% of a typical barrier) in 24, and that much higher in 11. Only 10 of the lower ones were converged saddles that lead to the products, and those were at most 0.5 eV lower.", "As a test of the program alone, VASP made r²SCAN+rVV10 single points on the same structures for 1099 steps of smaller fragments without spin. Its barriers differed from our DFT code's by a mean 0.004 eV (0.6% of their mean size), and by at most 0.03."], "outcome": "On the lowest proposed path DFT couldn't converge this step's saddle, so the barrier is only an estimate, which may be too high or too low. The top is no stationary point: DFT relaxed it with its reacting coordinates held where PET-MAD's path was highest, and with springs on any other bond within the adsorbate that was about to part. Its distances from the slab were held too, as a first relaxation slid away from that point or was otherwise unsound. ", "reaction_energy_eV": {"rev-vdW-DF2": 0.19, "r²SCAN+rVV10": 0.21, "optB88-vdW": 0.3, "RPBE": 0.87, "range": "0.68 eV, 173% of their mean size (0.11 eV without RPBE)", "signs": "agree"}, "in_rev-vdW-DF2": {"apart": {"TiBr4*": "no bond to the slab", "H*": "H to 1 Si", "TiBr3*": "Ti to 2 Si and 2 Ti; Br to 2 Ti (×2)", "HBr*": "no bond to the slab"}, "at_the_top": {"bonds_to_the_slab_Å": {"Ti1–Si(s)": [2.56, 2.74]}, "own_bonds_Å": {"Ti1–Br2": 2.37, "Ti1–Br4": 2.43, "Ti1–Br5": 2.43, "Br3–H6": 1.41}, "bader_charge_e": 0.01, "bader_charges_e": {"Ti1": 1.54, "Br2": -0.49, "Br3": -0.16, "Br4": -0.51, "Br5": -0.5, "H6": 0.14}, "work_function_eV": {"clean": 4.95, "with_it": 5.42}, "largest_move_of_a_slab_atom_Å": 0.16, "wavenumbers_cm-1": "331i 325i 12 20 26 29 35 43 46 55 64 81 87 143 264 280 325 2613", "structure_Å": "Ti1 0.00 0.00 1.79; Br2 -1.96 0.84 2.83; Br3 -0.16 4.78 3.18; Br4 1.78 1.35 2.75; Br5 0.65 -2.19 2.62; H6 0.47 3.54 2.99; Si(s) 0.61 1.13 -0.42; Si(s) -1.58 -1.45 0.08"}}, "notes": ["TiBr4* is taken as it lands from the gas, with no full bond from its Ti to the slab. A form with one may be much lower, and may be the one in which it lands on another face."], "doubts": ["Some of these results are doubtful; see the notes after them."], "notes_on_the_results": {"doubts": ["TiBr3* moves an atom of the slab by 1.33 Å, so it doesn't simply lie on the face as that was cut."]}, "run_times": ["a search for a fragment's poses with the learned potential PET-MAD (95 atoms): 540 s on 16 vCPUs (AMD EPYC).", "a search for a step's saddles with the learned potential PET-MAD (96 atoms): 3,763 s on 16 vCPUs (AMD EPYC).", "rev-vdW-DF2 search for a saddle and its ends in our DFT code, with the learned potential PET-MAD choosing the steps (96 atoms): 2,922 s on 16 vCPUs (Intel Xeon).", "rev-vdW-DF2 relaxation of a slab in our DFT code (90 atoms): 52 s on 16 vCPUs (Intel Xeon).", "rev-vdW-DF2 single point on a slab in our DFT code, with a search for lower electronic states, 3 runs (90 to 96 atoms): 22 to 345 s each on 16 vCPUs (AMD EPYC).", "r²SCAN+rVV10 single point on a slab in our DFT code, with a search for lower electronic states, 2 runs (90 to 96 atoms): 124 to 136 s each on 16 vCPUs (AMD EPYC).", "optB88-vdW single point on a slab in our DFT code, with a search for lower electronic states, 2 runs (90 to 96 atoms): 47 to 68 s each on 16 vCPUs (AMD EPYC, Intel Xeon).", "RPBE single point on a slab in our DFT code, with a search for lower electronic states, 2 runs (90 to 96 atoms): 38 to 71 s each on 16 vCPUs (AMD EPYC).", "searches for saddles and their ends with a learned potential, and not DFT (96 atoms): 36 s on one shared H100.", "rev-vdW-DF2 relaxation of a held top in our DFT code, with the learned potential PET-MAD choosing the steps (96 atoms): 127 s on 16 vCPUs (AMD EPYC).", "rev-vdW-DF2 force constants of an adsorbate by finite differences in our DFT code (96 atoms): 664 s on 16 vCPUs (AMD EPYC)."]}